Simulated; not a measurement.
{"formula": "HfVGa", "space_group": "Imma", "property": "Bader charges", "method": {"name": "r²SCAN, with Bader's analysis of the density", "program": "our DFT code", "known_error": "In our tests on over 100 crystals, our DFT code's and VASP's mean charges of an element differed by 0.01 e in the median, and by about 0.3 e at most, in perchlorates, where our DFT code's match a calculation with all the electrons."}, "notes": ["Sites are numbered by element in the order of the structure's list, and are given only where an element's atoms differ by 0.05 e or more.", "A range is over the atoms of one site, which the magnetic order or its distortion makes unlike.", "A Bader charge is not an oxidation state: in a salt it's usually smaller, and in an alloy it also counts how the atoms share the space.", "Our own script averages the atoms' charges, and gives any maximum of the density on a bond between two like atoms of a non-metal or metalloid to those atoms.", "Electrons between the atoms, as in an electride, count as an atom's unless the density has a maximum there.", "The values leave out spin–orbit coupling.", "The remaining notes are on the crystal's structure and ground state.", "r²SCAN can give a metal moments that are too large, or that the real one lacks, and can choose the wrong order.", "r²SCAN's large moments on V made several metals' volumes over 5% too large in our tests."], "caution": "The crystal's structure or ground state is in some doubt; see the notes after the results.", "structure": {"cell": {"a": 5.162, "b": 5.258, "c": 7.463}, "sites": [["Hf", "4e", 0, 0.25, 0.6144], ["V", "4c", 0.25, 0.25, 0.25], ["Ga", "4a", 0, 0, 0]], "relaxed_in": "r²SCAN", "starting_structure": "a calculated one from the Alexandria database"}, "values": {"mean_charges_e": {"Hf": 1.02, "V": 0.12, "Ga": -1.14}, "charges_of_unlike_sites_e": {"V": {"from": 0.09, "to": 0.15}}, "mean_basin_volumes_Å3": {"Hf": 17.1, "V": 14.4, "Ga": 19.1}}, "ground_state": {"method": "r²SCAN", "program": "our DFT code", "energy_above_hull_meV_per_atom": 39, "magnetic_order": "ferrimagnetic"}, "notes_on_the_results": {"notes": ["The remaining notes are on the crystal's structure and ground state.", "Another structure of this formula, one built by analogy with a form of HfVSi, in space group P4/nmm, lies 24 meV per atom below the crystal.", "In its magnetic order, a distortion shifts atoms by up to 0.02 Å, which is averaged out in the structure that is given."]}, "run_times": {"this_property": ["Our DFT code, r²SCAN single point with Bader charges (12 atoms, 500 k-points, spin-polarised): 51 s on 16 vCPUs (AMD EPYC)."]}}